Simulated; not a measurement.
{"layers_of": "CHC", "formula": "C2H", "series": "Only the coverage changes.", "face": "NiSi(111)", "about": "Part of a network of reactions for the thermal atomic layer deposition of NiSi on itself. The slab was cut from the crystal at rev-vdW-DF2's lattice (a = 5.156, b = 3.364, c = 5.600 Å), and is 8.2 Å thick, with its lowest 57% of atoms held and Ni and Si outermost. In rev-vdW-DF2 it had the lowest surface energy, by only 1 to 3%, of 39 endings of 9 low-index faces that aren't polar, each in its smallest cell, at chemical potentials midway between those of the film's equilibria with its two neighbouring solids. In rev-vdW-DF2's tests of this slab with Cl, CO and an adatom, a finer k-mesh than the energies' moved an energy of adsorption by up to 0.01 eV (0.8%), a wider cell (where the site was the same) by 0.009 eV (0.7%), and more held layers by 0.03 eV (2.3%), where the percentages are of those energies' mean size.", "method": "Plane-wave PAW DFT in our DFT code. rev-vdW-DF2 made the structures and vibrations, from starts that learned potentials proposed, and r²SCAN+rVV10, optB88-vdW and RPBE are single points on those structures. optB88-vdW is close kin to rev-vdW-DF2, so their agreement shows little. RPBE has no dispersion, so it binds large fragments too weakly, to the slab and to each other. A star marks what is adsorbed. Energies are electronic, with no zero-point energy unless they say so. PET-MAD ran with D3 dispersion. The slab is Ni42Si48, with its lowest 51 atoms held, in a cell of 1.16 nm² by 25 Å, with a dipole correction. Its k-mesh is 2×2 shifted for structures and 3×3 shifted for energies, which are extrapolated from a Gaussian smearing of 0.2 eV. Each energy had a search for lower electronic states. rev-vdW-DF2's also tested for a magnet, and the other methods have spin only where it found one. Each layer is the lowest that was found with every copy whole and touching the slab, and with no atom of the slab over about 1.8 Å from its site. It has to repeat with the cell, so an order that doesn't fit is missed. Copies may not come within bonding distance, of about 1.25 single bonds, except by metal, Si or B atoms, or as bare P. Nothing here tests a layer against breaking up, or against a compound of the film.", "known_errors": ["Against 9 binding energies of H, O and small molecules on Ru, Rh and Ir, derived from measurements, the mean absolute error was 0.33 eV (29% of the mean size) in rev-vdW-DF2, 0.49 (43%) in r²SCAN+rVV10, 0.33 (29%) in optB88-vdW and 0.29 (25%) in RPBE. In rev-vdW-DF2, all of them were too strong. RPBE's error is mostly that of NH₃ and two alkanes, which it binds too weakly or not at all. In rev-vdW-DF2, 7 differences between them of over 0.2 eV (0.61 on average) were 25% off, and 100% had the right sign. So rev-vdW-DF2 missed our pass mark (0.2 eV and 25%, with differences under 50% off and 85% right in sign). Trends between faces are barely tested. No measured case had a halogen, a precursor or a large ligand, or was on Mo or a compound.", "Against the 7 densest layers seen in vacuum on Ru and Rh, the mean absolute error was 0.10 of a layer (17% of the mean size) in rev-vdW-DF2, 0.14 (23%) in r²SCAN+rVV10, 0.10 (17%) in optB88-vdW and 0.08 (14%) in RPBE. Ours end where one more molecule binds by under 30 kT, partly at assumed temperatures, and Cl's and Br's were 56% and 31% too dense in rev-vdW-DF2, though slow sticking may limit the measured ones. Against 2 measured falls of binding with coverage on Ru, the mean absolute error was 0.18 eV (41% of the mean size) in rev-vdW-DF2, 0.15 (34%) in r²SCAN+rVV10, 0.18 (40%) in optB88-vdW and 0.07 (16%) in RPBE. So rev-vdW-DF2 met our pass mark (20% in the layers, and 0.2 eV and 50% in the falls). No measured case was of a large ligand, or on Mo or a compound.", "For 42 random fragments and faces, a search twice as long from another seed differed by 0.010 eV a copy on average over 216 counts (4% of their mean change with coverage), and 0.24 at worst, where no atom of the slab had moved by over 0.8 Å. Where one had, it was 0.037 eV a copy on average over 69 counts (11% of their mean change with coverage), and 0.23 at worst.", "In 54 random cases with no spin in the narrower cells, VASP's r²SCAN+rVV10 gave the changes in a copy's mean energy with coverage within 0.011 eV of this program's on average (2.4% of their mean size), and 0.05 eV at worst."], "search": "At each count the learned potential PET-MAD began 64 to 96 relaxations, of ordered and random arrangements and of changes to the lowest. Another learned potential also ranked the lowest, with short anneals. DFT relaxed up to 5 of each count, and a lower one may exist.", "reaction": "2 CH4(g) → CHC* + 3.5 H2(g)", "how_to_read": "A further copy's energy is the mean for those added since the row before. Structures have z from the clean slab's highest atom. Distances between copies leave out H. Only the last listed copy vibrates, with everything else still, and it needn't be a typical one.", "clean_face_in_rev-vdW-DF2": {"sides_Å": [[12.21, 0.0], [-3.64, 9.48]], "repeats_of_its_smallest_cell": 3, "work_function_eV": 4.92, "highest_atoms_Å": "Ni -0.80 9.46 -1.69; Ni 4.48 6.30 -1.69; Ni 9.76 3.14 -1.69; Ni 3.29 2.61 -1.37; Ni 4.93 8.94 -1.37; Ni -2.00 5.78 -1.37; Si 1.27 3.45 -0.60; Si 6.56 0.29 -0.60; Si 8.20 6.61 -0.60; Ni 5.72 2.53 -0.51; Ni 7.36 8.85 -0.51; Ni 0.44 5.69 -0.52; Si 0.93 0.04 -0.30; Si 2.57 6.36 -0.30; Si 7.86 3.20 -0.30; Si 4.21 4.40 -0.20; Si 9.50 1.24 -0.20; Si -1.07 7.57 -0.20; Ni 1.14 8.19 -0.25; Ni 6.43 5.03 -0.25; Ni -0.50 1.86 -0.25; Si 4.20 0.91 0.00; Si 5.84 7.23 0.00; Si -1.08 4.07 0.00"}, "layers": [{"copies": 1, "per_nm²": 0.9, "each_further_copy_eV": {"rev-vdW-DF2": 3.0, "r²SCAN+rVV10": 3.21, "optB88-vdW": 3.02, "RPBE": 3.65, "range": "0.65 eV, 20% of their mean size (0.21 eV without RPBE)", "signs": "agree"}, "in_rev-vdW-DF2": {"copies_by_their_bonds": {"C to 1 Ni and 1 Si; C to 1 Ni and 2 Si": 1}, "bonds_to_the_slab_Å": {"C–Ni": "2.08 to 2.24", "C–Si": "1.87 to 1.91"}, "mean_bader_charge_e": -2.06, "work_function_eV": 4.83, "largest_move_of_a_slab_atom_Å": 0.66, "the_last_copy's_wavenumbers_cm-1": "315 399 439 537 601 716 1054 1234 3018", "structure_Å": "C 8.02 2.03 0.56; C 6.94 1.26 1.01; H 6.33 1.47 1.90"}}, {"copies": 3, "per_nm²": 2.6, "mean_of_all_copies_eV": {"rev-vdW-DF2": 2.83, "r²SCAN+rVV10": 3.01, "optB88-vdW": 2.83, "RPBE": 3.49}, "in_rev-vdW-DF2": {"copies_by_their_bonds": {"C to 1 Ni and 1 Si; C to 1 Ni and 2 Si": 2, "C to 1 Ni and 2 Si; C to 2 Si": 1}, "bonds_to_the_slab_Å": {"C–Ni": "2.07 to 2.28", "C–Si": "1.85 to 1.99"}, "to_the_nearest_other_copy_Å": "3.40 to 3.95", "mean_bader_charge_e": -2.3, "work_function_eV": 4.6, "largest_move_of_a_slab_atom_Å": 1.05, "the_last_copy_is_bonded": "C to 1 Ni and 1 Si; C to 1 Ni and 2 Si", "the_last_copy's_wavenumbers_cm-1": "309 373 487 581 686 808 1131 1233 2923", "structure_Å": "C 9.64 6.38 0.38; C 9.70 5.07 1.16; H 9.71 5.11 2.25; C 8.09 2.12 0.68; C 6.97 1.35 1.06; H 6.34 1.57 1.93; C 2.90 3.36 0.38; C 3.10 2.03 0.76; H 2.24 1.48 1.20"}}, {"copies": 5, "per_nm²": 4.3, "mean_of_all_copies_eV": {"rev-vdW-DF2": 3.01, "r²SCAN+rVV10": 3.22, "optB88-vdW": 3.01, "RPBE": 3.66}, "in_rev-vdW-DF2": {"copies_by_their_bonds": {"C to 1 Ni and 2 Si; C to 2 Si": 2, "C to 1 Ni and 1 Si; C to 1 Ni and 2 Si": 1, "C to 1 Ni and 1 Si; C to 2 Ni and 1 Si": 1, "C to 1 Ni and 1 Si; C to 2 Ni and 2 Si": 1}, "bonds_to_the_slab_Å": {"C–Ni": "1.88 to 2.21", "C–Si": "1.84 to 2.01"}, "to_the_nearest_other_copy_Å": "3.10 to 3.41", "mean_bader_charge_e": -2.27, "work_function_eV": 4.29, "largest_move_of_a_slab_atom_Å": 1.0, "the_last_copy_is_bonded": "C to 1 Ni and 2 Si; C to 2 Si", "the_last_copy's_wavenumbers_cm-1": "366 397 453 585 710 854 981 1059 2979", "structure_Å": "C 7.83 2.19 0.61; C 6.82 1.29 1.03; H 6.22 1.41 1.94; C 6.98 10.34 0.87; C 6.84 9.10 1.46; H 7.45 8.76 2.32; C 9.62 6.32 0.35; C 9.66 5.02 1.13; H 9.66 5.06 2.23; C 4.32 5.63 0.23; C 5.25 6.32 1.10; H 5.42 6.01 2.14; C 2.72 2.86 0.62; C 2.67 1.44 1.11; H 2.57 1.27 2.19"}}, {"copies": 6, "per_nm²": 5.2, "mean_of_all_copies_eV": {"rev-vdW-DF2": 3.14, "r²SCAN+rVV10": 3.34, "optB88-vdW": 3.13, "RPBE": 3.81}, "in_rev-vdW-DF2": {"copies_by_their_bonds": {"C to 1 Ni and 2 Si; C to 2 Si": 2, "C to 1 Ni and 1 Si; C to 1 Ni and 2 Si": 1, "C to 1 Ni and 1 Si; C to 2 Ni and 1 Si": 1, "C to 1 Ni and 1 Si; C to 2 Ni and 2 Si": 1, "C to 2 Ni and 1 Si (×2)": 1}, "bonds_to_the_slab_Å": {"C–Ni": "1.87 to 2.19", "C–Si": "1.80 to 2.20"}, "to_the_nearest_other_copy_Å": "2.99 to 3.25", "mean_bader_charge_e": -2.16, "work_function_eV": 4.13, "largest_move_of_a_slab_atom_Å": 0.88, "the_last_copy_is_bonded": "C to 2 Ni and 1 Si (×2)", "the_last_copy's_wavenumbers_cm-1": "284 289 363 416 537 703 907 1497 3072", "structure_Å": "C 7.76 2.05 0.60; C 6.76 1.15 1.00; H 6.14 1.24 1.90; C 6.93 10.28 0.86; C 6.75 9.04 1.46; H 7.34 8.70 2.32; C 9.33 6.11 0.47; C 9.47 4.77 1.15; H 9.45 4.74 2.25; C 4.23 5.56 0.23; C 5.19 6.25 1.08; H 5.38 5.94 2.11; C 2.61 2.76 0.49; C 2.56 1.33 0.98; H 2.45 1.19 2.07; C -0.07 7.04 0.90; C 1.16 6.62 1.18; H 1.70 6.40 2.11"}}, {"copies": 7, "per_nm²": 6.0, "mean_of_all_copies_eV": {"rev-vdW-DF2": 3.24, "r²SCAN+rVV10": 3.45, "optB88-vdW": 3.21, "RPBE": 3.9}, "in_rev-vdW-DF2": {"copies_by_their_bonds": {"C to 2 Ni and 1 Si (×2)": 2, "C to 1 Ni and 2 Si; C to 2 Si": 2, "C to 1 Si": 1, "C to 1 Ni and 1 Si; C to 1 Ni and 2 Si": 1, "C to 1 Ni and 1 Si; C to 2 Ni and 1 Si": 1}, "bonds_to_the_slab_Å": {"C–Ni": "1.97 to 2.15", "C–Si": "1.79 to 2.22"}, "to_the_nearest_other_copy_Å": "2.95 to 3.33", "mean_bader_charge_e": -1.88, "work_function_eV": 3.85, "largest_move_of_a_slab_atom_Å": 1.48, "the_last_copy_is_bonded": "C to 1 Ni and 1 Si; C to 2 Ni and 1 Si", "the_last_copy's_wavenumbers_cm-1": "288 346 463 608 672 783 1086 1324 3037", "structure_Å": "C -0.05 7.03 0.93; C 1.18 6.58 1.18; H 1.69 6.33 2.11; C 10.34 0.71 0.85; C 11.60 0.40 1.16; H 12.05 0.20 2.14; C 2.36 2.65 0.43; C 2.42 1.24 0.93; H 2.31 1.10 2.02; C 9.35 6.06 0.49; C 9.48 4.76 1.25; H 9.78 4.85 2.31; C 4.97 7.48 1.74; C 4.60 7.59 2.90; H 4.28 7.71 3.91; C 7.68 2.11 0.62; C 6.70 1.15 0.98; H 6.13 1.18 1.91; C 5.25 3.81 0.97; C 6.21 4.39 1.79; H 5.97 5.10 2.59"}}, {"copies": 8, "per_nm²": 6.9, "mean_of_all_copies_eV": {"rev-vdW-DF2": 3.38, "r²SCAN+rVV10": 3.59, "optB88-vdW": 3.34, "RPBE": 4.05}, "in_rev-vdW-DF2": {"copies_by_their_bonds": {"C to 2 Ni and 1 Si (×2)": 2, "C to 1 Ni and 2 Si; C to 2 Si": 2, "C to 1 Si": 1, "C to 1 Ni and 1 Si; C to 2 Ni and 2 Si": 1, "C to 1 Ni and 1 Si; C to 1 Ni and 2 Si": 1, "C to 1 Ni and 1 Si; C to 2 Ni and 1 Si": 1}, "bonds_to_the_slab_Å": {"C–Ni": "1.95 to 2.28", "C–Si": "1.78 to 2.26"}, "to_the_nearest_other_copy_Å": "2.66 to 3.06", "mean_bader_charge_e": -1.92, "work_function_eV": 3.76, "largest_move_of_a_slab_atom_Å": 1.45, "the_last_copy_is_bonded": "C to 1 Ni and 1 Si; C to 2 Ni and 1 Si", "the_last_copy's_wavenumbers_cm-1": "304 361 426 633 696 788 1069 1347 3033", "structure_Å": "C -0.11 7.06 0.99; C 1.14 6.66 1.18; H 1.76 6.44 2.05; C 10.44 0.90 0.82; C 11.69 0.54 1.16; H 12.09 0.37 2.16; C 2.38 2.73 0.45; C 2.43 1.32 0.97; H 2.33 1.18 2.06; C 9.33 6.08 0.46; C 9.54 4.78 1.22; H 9.83 4.88 2.29; C 5.28 8.78 2.30; C 5.12 9.08 3.48; H 4.98 9.38 4.49; C 3.98 5.65 0.22; C 4.93 6.34 1.05; H 5.02 6.08 2.10; C 7.77 2.08 0.53; C 6.80 1.13 0.93; H 6.29 1.14 1.90; C 5.42 3.47 1.20; C 6.38 4.08 1.97; H 6.17 4.64 2.89"}}, {"copies": 9, "per_nm²": 7.8, "mean_of_all_copies_eV": {"rev-vdW-DF2": 3.48, "r²SCAN+rVV10": 3.73, "optB88-vdW": 3.43, "RPBE": 4.14}, "in_rev-vdW-DF2": {"copies_by_their_bonds": {"C to 1 Ni and 1 Si; C to 1 Ni and 2 Si": 2, "C to 1 Ni and 2 Si; C to 2 Si": 1, "C to 1 Si": 1, "C to 1 Ni": 1, "C to 1 Ni and 3 Si; C to 2 Si": 1, "C to 1 Ni and 1 Si; C to 2 Ni and 2 Si": 1, "C to 2 Ni and 1 Si (×2)": 1, "C to 1 Ni and 1 Si; C to 2 Ni and 1 Si": 1}, "bonds_to_the_slab_Å": {"C–Ni": "1.87 to 2.34", "C–Si": "1.79 to 2.41"}, "to_the_nearest_other_copy_Å": "2.75 to 3.12", "mean_bader_charge_e": -1.83, "work_function_eV": 3.95, "largest_move_of_a_slab_atom_Å": 1.45, "the_last_copy_is_bonded": "C to 1 Ni and 1 Si; C to 2 Ni and 1 Si", "the_last_copy's_wavenumbers_cm-1": "321 371 451 649 707 803 1083 1315 3024", "structure_Å": "C 2.47 3.06 0.48; C 2.55 1.72 1.19; H 2.51 1.72 2.29; C 5.25 9.18 2.37; C 4.88 9.55 3.47; H 4.55 9.91 4.43; C -0.68 2.06 1.61; C -0.61 2.15 2.83; H -0.58 2.19 3.90; C 7.93 2.06 0.53; C 6.86 1.20 0.88; H 6.35 1.23 1.84; C 9.47 5.98 0.24; C 9.62 4.80 1.19; H 9.92 5.01 2.23; C 4.11 5.98 0.35; C 5.22 6.59 1.06; H 5.35 6.27 2.10; C -0.19 7.10 1.04; C 1.06 6.75 1.24; H 1.72 6.53 2.09; C 9.06 8.74 0.88; C 7.81 8.16 1.23; H 7.89 7.13 1.61; C 5.47 3.55 1.13; C 6.47 4.13 1.91; H 6.27 4.70 2.82"}}, {"copies": 10, "per_nm²": 8.6, "mean_of_all_copies_eV": {"rev-vdW-DF2": 3.52, "r²SCAN+rVV10": 3.77, "optB88-vdW": 3.45, "RPBE": 4.16}, "in_rev-vdW-DF2": {"copies_by_their_bonds": {"C to 1 Si": 3, "C to 1 Ni and 1 Si; C to 1 Ni and 2 Si": 2, "C to 1 Ni and 1 Si; C to 2 Ni and 1 Si": 2, "C to 1 Ni and 1 Si; C to 2 Ni and 2 Si": 1, "C to 1 Ni and 2 Si; C to 2 Si": 1, "C to 2 Ni and 1 Si (×2)": 1}, "bonds_to_the_slab_Å": {"C–Ni": "1.90 to 2.31", "C–Si": "1.81 to 2.29"}, "to_the_nearest_other_copy_Å": "2.76 to 3.00", "mean_bader_charge_e": -1.67, "work_function_eV": 3.7, "largest_move_of_a_slab_atom_Å": 1.59, "the_last_copy_is_bonded": "C to 1 Si", "the_last_copy's_wavenumbers_cm-1": "74 86 287 296 429 640 651 2037 3361", "structure_Å": "C -0.20 4.09 2.42; C 0.33 4.07 3.51; H 0.79 4.05 4.48; C 3.81 0.87 1.77; C 3.72 0.71 2.98; H 3.61 0.56 4.03; C 3.89 5.69 0.33; C 4.86 6.41 1.13; H 5.00 6.18 2.19; C 9.36 6.15 0.39; C 9.47 4.87 1.21; H 9.51 5.07 2.31; C 2.19 2.83 0.34; C 1.26 1.74 0.76; H 1.09 1.65 1.84; C 7.84 2.12 0.49; C 6.84 1.19 0.88; H 6.31 1.22 1.84; C 5.38 3.51 1.13; C 6.35 4.11 1.92; H 6.15 4.64 2.86; C 6.86 10.28 0.79; C 6.64 9.08 1.45; H 7.24 8.75 2.31; C -0.23 7.25 0.89; C 0.99 6.84 1.20; H 1.56 6.58 2.09; C -2.48 7.84 2.85; C -2.83 7.93 4.01; H -3.13 8.02 5.04"}}, {"copies": 11, "per_nm²": 9.5, "mean_of_all_copies_eV": {"rev-vdW-DF2": 3.68, "r²SCAN+rVV10": 3.93, "optB88-vdW": 3.61, "RPBE": 4.34}, "in_rev-vdW-DF2": {"copies_by_their_bonds": {"C to 1 Si": 3, "C to 1 Ni and 1 Si; C to 2 Si": 1, "C to 2 Ni and 2 Si; C to 2 Si": 1, "C to 1 Ni and 1 Si; C to 2 Ni and 1 Si": 1, "C to 2 Ni; C to 2 Ni and 1 Si": 1, "C to 1 Ni and 1 Si; C to 2 Ni and 2 Si": 1, "C to 1 Ni and 1 Si": 1, "C to 1 Ni and 1 Si; C to 1 Ni and 2 Si": 1, "C to 1 Ni and 2 Si (×2)": 1}, "bonds_to_the_slab_Å": {"C–Ni": "1.88 to 2.26", "C–Si": "1.79 to 2.40"}, "to_the_nearest_other_copy_Å": "2.74 to 3.02", "mean_bader_charge_e": -1.59, "work_function_eV": 3.6, "largest_move_of_a_slab_atom_Å": 1.51, "the_last_copy_is_bonded": "C to 1 Si", "the_last_copy's_wavenumbers_cm-1": "77 122 270 318 447 618 637 2016 3359", "structure_Å": "C 8.20 1.84 0.63; C 7.06 1.09 0.92; H 6.48 1.21 1.84; C 0.44 4.36 2.76; C 1.16 4.56 3.72; H 1.78 4.73 4.58; C 9.34 4.71 -0.16; C 9.87 4.70 1.32; H 9.70 5.64 1.88; C 3.95 0.97 1.76; C 3.86 0.87 2.98; H 3.75 0.77 4.04; C 5.64 3.45 0.93; C 6.68 4.11 1.61; H 6.49 4.68 2.53; C -0.32 7.31 1.02; C 0.92 6.98 1.33; H 1.55 6.78 2.18; C 4.00 5.74 0.33; C 5.09 6.41 1.00; H 5.30 6.14 2.04; C 11.06 2.07 1.77; C 10.84 1.86 2.96; H 10.63 1.72 4.00; C -3.33 7.55 0.38; C -3.54 8.76 1.06; H -4.14 8.94 1.96; C 2.40 3.00 0.29; C 1.48 2.05 0.87; H 1.30 2.07 1.95; C 5.36 8.81 2.29; C 5.17 8.97 3.48; H 5.00 9.16 4.52"}}, {"copies": 12, "per_nm²": 10.4, "mean_of_all_copies_eV": {"rev-vdW-DF2": 3.8, "r²SCAN+rVV10": 4.06, "optB88-vdW": 3.71, "RPBE": 4.43}, "in_rev-vdW-DF2": {"copies_by_their_bonds": {"C to 1 Si": 6, "C to 1 Ni and 1 Si; C to 2 Ni and 1 Si": 3, "C to 1 Ni and 2 Si; C to 2 Si": 3}, "bonds_to_the_slab_Å": {"C–Ni": "1.94 to 2.12", "C–Si": "1.80 to 2.02"}, "to_the_nearest_other_copy_Å": "2.78 to 2.98", "mean_bader_charge_e": -1.37, "work_function_eV": 3.4, "largest_move_of_a_slab_atom_Å": 1.12, "the_last_copy_is_bonded": "C to 1 Si", "the_last_copy's_wavenumbers_cm-1": "107 114 260 324 431 581 626 2005 3368", "structure_Å": "C 10.49 2.89 0.28; C 10.28 1.78 1.11; H 10.70 1.71 2.12; C 5.21 6.05 0.28; C 5.00 4.94 1.11; H 5.42 4.87 2.12; C -0.07 9.21 0.28; C -0.28 8.10 1.11; H 0.14 8.03 2.12; C 2.54 2.63 0.30; C 3.23 2.34 1.48; H 2.84 2.48 2.49; C -2.74 5.79 0.30; C -2.05 5.50 1.48; H -2.45 5.64 2.49; C 4.18 8.95 0.30; C 4.87 8.66 1.48; H 4.48 8.80 2.49; C 1.74 10.09 2.60; C 2.19 9.73 3.68; H 2.61 9.43 4.62; C 0.10 3.77 2.60; C 0.54 3.41 3.68; H 0.95 3.11 4.62; C 7.02 6.93 2.60; C 7.47 6.58 3.68; H 7.88 6.27 4.62; C 2.63 6.30 1.64; C 2.44 6.30 2.85; H 2.27 6.28 3.90; C 9.55 9.46 1.64; C 9.37 9.47 2.85; H 9.20 9.45 3.90; C 7.91 3.14 1.64; C 7.72 3.14 2.85; H 7.55 3.13 3.90"}}], "denser_layers": "With 13 copies PET-MAD's relaxations left no such layer: two copies came within bonding distance (24 starts); one of the slab's atoms left its site (8 starts). DFT didn't try that count. So the last row is where the search ended, and a real layer may saturate before or after it.", "unevenness": "In rev-vdW-DF2 these counts lie above patches of a thinner and a denser layer: 9 (0.30 eV a cell). Either the copies gather into islands, or the denser layer rebuilds the face, or the cell or the search missed a lower arrangement.", "lower_structures": ["In rev-vdW-DF2, with 10 in the cell, a start in which one of the slab's atoms left its site ended 0.25 eV a cell lower, so that layer is at best metastable."], "doubts": ["Some of these results are doubtful; see the notes after them."], "notes_on_the_results": {"doubts": ["With 3, 5, 6, 7, 8, 9, 10, 11, 12 in the cell, atoms of the slab move by up to 1.6 Å, which the listed structures don't show. So those energies include a lifting of atoms or a rebuilding of the face, which wasn't searched for itself. They can lie several eV a cell above the lowest, so no further copy's energy is listed between such a row and the next."]}, "run_times": ["a search for a fragment's layers with the learned potential PET-MAD (135 atoms): 4,079 s on 16 vCPUs (AMD EPYC).", "anneals by molecular dynamics, and relaxations with a learned potential, and not DFT, 10 runs (93 to 126 atoms): 93 to 188 s each on one shared H100.", "relaxations with a learned potential, and not DFT, 10 runs (93 to 126 atoms): 1 to 3 s each on one shared H100.", "rev-vdW-DF2 relaxation of a slab in our DFT code, 42 runs (90 to 126 atoms): 40 to 254 s each on 16 vCPUs (AMD EPYC).", "rev-vdW-DF2 single point on a slab in our DFT code, with a search for lower electronic states, 12 runs (90 to 126 atoms): 27 to 499 s each on 16 vCPUs (AMD EPYC).", "r²SCAN+rVV10 single point on a slab in our DFT code, with a search for lower electronic states, 11 runs (90 to 126 atoms): 126 to 263 s each on 16 vCPUs (AMD EPYC).", "optB88-vdW single point on a slab in our DFT code, with a search for lower electronic states, 11 runs (90 to 126 atoms): 44 to 92 s each on 16 vCPUs (AMD EPYC).", "RPBE single point on a slab in our DFT code, with a search for lower electronic states, 11 runs (90 to 126 atoms): 29 to 66 s each on 16 vCPUs (AMD EPYC).", "rev-vdW-DF2 force constants of an adsorbate by finite differences in our DFT code, 10 runs (93 to 126 atoms): 339 to 439 s each on 16 vCPUs (AMD EPYC)."]}